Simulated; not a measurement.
{"formula": "CsGeCl3", "space_group": "R3m", "property": "relaxed structure and ground state", "method": {"name": "vdW-DF2", "program": "VASP 6.6.1", "in_general": "The crystal is relaxed with density functional theory in VASP, a plane-wave PAW code, using vdW-DF2, a nonlocal van der Waals functional, with spin. DFT starts from a learned potential's guess (PET-MAD or PET-OMat) where that lies near the starting structure, and from the starting structure too where the guess goes far. A few collinear magnetic orders are tried wherever a moment survives, and the relaxation keeps the starting symmetry unless such an order lowers it. All this is at 0 K, for perfectly ordered crystals, without zero-point energy, spin–orbit coupling or a Hubbard U. VASP gives the energies, forces and stresses, and our own optimiser moves the atoms and the cell, with the stress corrected for the finite cutoff."}, "structure": {"cell": {"a": 7.75, "c": 9.776}, "sites": [["Cs", "3a", 0, 0, 0], ["Ge", "3a", 0, 0, 0.4841], ["Cl", "9b", 0.1584, 0.8416, 0.3506]], "relaxed_in": "vdW-DF2", "starting_structure": "a calculated one from the Materials Project", "before_relaxation": {"space_group": "R3m", "cell": {"a": 7.694, "c": 9.535}, "sites": [["Cs", "3a", 0, 0, 0], ["Ge", "3a", 0, 0, 0.4829], ["Cl", "9b", 0.1506, 0.8494, 0.351]]}}, "values": {"volume_Å3_per_atom": 33.9, "density_g_per_cm3": 3.06, "formation_energy_eV_per_atom": -1.646, "band_gap_eV": 2.01, "least_direct_gap_eV": 2.01, "magnetic_order": "none"}, "notes_on_the_results": {"notes": ["Relaxed CsGeCl₃: space group R3m, 5 atoms in the primitive cell, 33.90 Å³ per atom, 3.06 g/cm³", "Neighbours: Cs has 12 Cl (9 at 3.88 and 3 at 4.03 Å) [CsCl₁₂ cuboctahedron]. Ge has 6 Cl (3 at 2.49 and 3 at 3.05 Å) [GeCl₃ trigonal pyramid]. Cl has 2 Ge at 2.49 and 3.05 Å (172° apart) and 4 Cs (3 at 3.88 and 1 at 4.03 Å).", "Formation energy: −1.646 eV per atom, from bcc Cs (space group Im-3m), Ge (space group Fd-3m) and Cl₂ molecules.", "Magnetism: no moments survive from a start with parallel spins.", "Band gap (vdW-DF2): 2.01 eV, direct, at the zone-boundary point k = (0, 0, 1.5). Here k is in the reciprocal axes of the conventional cell."]}, "run_times": {"this_calculation": ["VASP, vdW-DF2 single point, 2 runs (5 atoms): 25 s (112 k-points) and 36 s (32 k-points, spin-polarised, light settings) on 16 vCPUs.", "The learned potential PET-OMat, finite-difference Hessian to precondition DFT's relaxation (5 atoms): 9 s on 4 vCPUs (Intel Xeon).", "VASP, vdW-DF2 relaxation (5 atoms, 32 k-points, 6 steps): 2.4 min on 16 vCPUs (AMD EPYC).", "VASP, vdW-DF2 single point with band energies (5 atoms, 54 k-points, bands at 87 k-points): 38 s on 16 vCPUs (AMD EPYC).", "Together these used 65 vCPU-minutes."]}}